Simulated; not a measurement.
{"material": "amorphous Si₆₄Mg₃₆ oxide", "nominal_atomic_percent": {"Mg": 13.64, "O": 62.12, "Si": 24.24}, "how_its_cells_were_made": "The learned potential PET-MAD-S 1.6 cooled 6 melts of about 99 atoms (starting temperature 3400 to 4200 K) at 75 to 92 K/ps, with its pressure corrected to DFT's, to 45% of their starting temperature, and then to 300 K in a few ps. VASP, in r²SCAN+rVV10 without spin, then relaxed each glass's atoms and volume at 0 K. Springs kept the hot anions from pairing. So fast a quench leaves more disorder than a real glass has, and the composition may really crystallise or unmix.", "cell": "Number 5 of 6. One cell's values scatter about the glass's.", "atoms_in_the_cell": {"Mg": 14, "O": 62, "Si": 24}, "structure": {"method": "A learned potential's quench, last relaxed in r²SCAN+rVV10 by our DFT code.", "cubic_cell_side_angstrom": 10.981, "positions_angstrom": {"Mg": [[6.29, 10.39, 9.98], [10.08, 8.08, 10.62], [5.74, 7.41, 8.72], [5.32, 7.4, 5.88], [2.18, 10.88, 6.24], [8.66, 7.68, 4.77], [8.79, 10.05, 3.19], [8.42, 1.65, 4.45], [10.68, 7.2, 7.9], [5.45, 0.06, 5.62], [2.77, 7.8, 4.36], [4.14, 4.69, 7.98], [2.11, 9.32, 1.27], [2.68, 6.45, 9.82]], "O": [[8.58, 4.18, 10.23], [2.38, 4.57, 9.14], [6.35, 9.53, 6.38], [10.18, 6.76, 6.05], [3.88, 0.64, 6.7], [7.28, 8.82, 3.61], [8.36, 4.94, 1.7], [1.26, 2.08, 2.72], [3.69, 1.57, 3.69], [5.24, 0.65, 9.02], [7.02, 4.02, 6.0], [2.49, 4.24, 6.41], [7.77, 10.73, 8.44], [4.7, 8.23, 4.23], [10.43, 1.45, 1.06], [8.3, 5.33, 7.8], [0.64, 0.2, 9.85], [10.93, 4.13, 5.72], [1.63, 2.0, 5.34], [7.45, 2.44, 8.13], [1.75, 7.19, 8.13], [5.44, 8.65, 10.21], [6.73, 1.52, 5.71], [10.67, 8.92, 8.94], [2.31, 8.89, 5.96], [9.84, 0.06, 4.65], [10.46, 6.67, 1.54], [3.13, 7.93, 0.25], [9.77, 6.49, 9.56], [3.15, 10.78, 1.85], [5.47, 1.24, 1.67], [9.01, 9.42, 6.5], [0.33, 10.68, 7.06], [5.21, 10.62, 3.7], [1.57, 8.11, 2.83], [5.32, 6.63, 1.02], [0.8, 2.77, 7.79], [1.37, 6.03, 4.73], [7.8, 2.38, 1.05], [9.85, 5.6, 3.79], [5.22, 9.02, 1.78], [5.02, 2.86, 7.44], [4.57, 5.78, 9.69], [9.92, 8.46, 3.42], [3.0, 2.05, 8.86], [9.26, 1.14, 6.89], [2.72, 3.97, 3.87], [5.7, 5.81, 7.37], [10.87, 4.08, 1.71], [4.22, 7.98, 7.56], [7.42, 10.8, 0.47], [3.85, 6.14, 5.19], [6.16, 4.21, 0.38], [0.81, 2.73, 10.32], [9.71, 2.63, 3.46], [7.51, 8.14, 8.3], [7.08, 6.23, 10.02], [2.25, 9.75, 8.36], [9.45, 1.51, 9.56], [7.26, 6.66, 5.58], [7.72, 0.64, 2.96], [0.08, 9.04, 1.01]], "Si": [[8.48, 1.23, 8.32], [5.74, 5.65, 10.81], [10.8, 5.64, 5.11], [4.33, 0.53, 2.58], [1.15, 3.25, 6.33], [0.04, 8.06, 2.33], [4.28, 1.43, 8.08], [8.46, 5.58, 9.39], [10.73, 2.53, 2.29], [2.72, 5.1, 5.02], [7.58, 9.41, 7.38], [10.78, 1.47, 10.47], [9.88, 10.78, 6.2], [5.71, 9.06, 3.33], [4.73, 8.1, 0.55], [2.33, 2.4, 3.84], [1.79, 3.1, 9.09], [7.74, 3.88, 0.61], [6.55, 2.69, 6.78], [7.13, 5.5, 6.67], [9.88, 5.26, 2.18], [7.1, 0.97, 1.52], [2.68, 8.37, 7.47], [0.69, 10.12, 8.64]]}}, "density": {"method": "The volume that VASP's r²SCAN+rVV10 gave after the learned potential's quench.", "known_error": "It was 4% from the measured density (root mean square) in 45 oxide glasses and dense films.", "g_per_cm3": 2.52}, "thermal_conductivity": {"method": "Calculated by the harmonic theory of Allen and Feldman, in r²SCAN+rVV10 without spin, by our plane-wave PAW DFT code. That relaxed the cell's atoms again at its volume, to 0.003 eV/Å, and found its force constants by perturbation theory, at 500 eV and Γ. They were interpolated to 4×4×4 wavevectors, with the long-ranged forces of the Born charges. A mode's diffusivity sums its couplings to the others by the heat flux, and we gave that sum's delta function a Gaussian's standard deviation of 1.4 meV, which is four spacings of the lower half of the modes. The modes have Bose–Einstein statistics, and the structure is frozen at every temperature. Anharmonicity, the long free paths of sound waves, any electrons' heat and a film's interfaces are left out.", "known_error": "It usually reads low, and it failed its check on films. For about 55 bulk oxide glasses at room temperature, it gave a median 0.8 of the measured value, and 0.65 to 1.1 for eight in ten. About a quarter of those were measured as diffusivities, which we multiplied by our own heat capacities. For 19 oxide and nitride films the median was 0.8 too, but that range was 0.5 to 1.6, and it predicted the changes between one laboratory's films no better than assuming none. In–Zn and In–Ga–Zn oxides read 0.45 to 0.75, and no oxide of Hf or Zr could be checked. Other temperatures are nearly unchecked, and the cold values can be much lower still, as Si₃N₄'s was at 100 K.", "at_300_k_w_per_m_k": 0.954, "along_x_y_and_z_at_300_k_w_per_m_k": [0.97, 0.984, 0.907], "by_temperature_w_per_m_k": {"100 K": 0.467, "150 K": 0.661, "200 K": 0.794, "250 K": 0.887, "300 K": 0.954, "400 K": 1.04, "500 K": 1.1, "600 K": 1.13}}, "dielectric_response": {"method": "Perturbation theory in r²SCAN+rVV10 by our DFT code, on a shifted 2×2×2 mesh, with the ions' part from the harmonic modes at Γ. One soft mode can dominate that part in a cell.", "known_error": "These weren't themselves checked against measurements. In 356 oxide cells both constants were a median 2% above those of a method in VASP, whose static constant erred by about 25% against measured oxides. That one was 1.6 to 1.8 times too high for five of nine films with much La or Zr, and only 0.4 to 0.6 of the four highest measured constants, those of Nb₂O₅, SrTa₂O₆, LaLuO₃ and a bismuth borate.", "electronic_dielectric_constant": 2.37, "static_dielectric_constant": 5.8, "mean_born_charges_e": {"Mg": 2.03, "O": -1.64, "Si": 3.05}}, "run_times": ["r²SCAN+rVV10 relaxation, perturbation theory with a field and Allen–Feldman sums in our DFT code (100 atoms): 449 s on 16 vCPUs (AMD EPYC)."]}